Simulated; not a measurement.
{"series": "Binding of L, with a charge of −2, to give Sn(II) with 1 × L, at a net charge of 0", "what_changes": "the ligand L", "about": "These values are gathered from the members' own records, and the series may have further members that aren't given here. A pair of members is compared in the methods that have both. The methods disagree on it if two put it in opposite orders, each by more than any stated margin, and it's otherwise too close to tell if one is within that margin. Signs are counted likewise. A percentage is null where the mean size is within the margin. Agreement between methods doesn't show that they're right.", "quantities": [{"quantity": "log₁₀ K of binding, with 12 outer waters", "methods_and_checks": ["Single points in def2-TZVPD and SMD water, with any CCSD(T) in a local approximation (DLPNO) and near its basis limit, on B3LYP-D4's structures and vibrations of the lowest forms that a learned potential proposed, at 25 °C. Any CCSD(T) has ωB97M-V's outer waters. All methods share their arrangements, which scatter by about 6 kJ/mol a solute, so small differences between members may be chance. Against 553 binding constants that were measured, or follow from measured constants, ωB97M-V's values with 12 outer waters were 2.5 powers of ten off on average (50% of their mean size), with a mean error of +1.8. The other methods' average misses were: PBE0-D3(BJ) 3.3, r²SCAN-D4 2.9, CCSD(T) 2.5 (on 131). Between like-charged cases that differ only in the ion or the ligand, the 2741 changes were off by 67% of their measured mean size, and 92% of the 1754 of a power of ten or more had the right sign. Within one oxidation state, the 2708 changes were off by 67% of their measured mean size, and 92% of the 1736 of a power of ten or more had the right sign. The check of ωB97M-V, whose marks were 2 powers of ten, 50% and 85%, was missed."], "members": [{"member": "1-hydroxyethane-1,1-diphosphonate, as C₂H₆O₇P₂²⁻", "note": "[Sn(H₂O)₅]²⁺ + C₂H₆O₇P₂²⁻ ⇌ [Sn(C₂H₆O₇P₂)(H₂O)₂] + 3 H₂O.", "ωB97M-V": 7.4, "PBE0-D3(BJ)": 8.7, "r²SCAN-D4": 6.3}, {"member": "catecholate, as C₆H₄O₂²⁻", "note": "[Sn(H₂O)₅]²⁺ + C₆H₄O₂²⁻ ⇌ [Sn(C₆H₄O₂)(H₂O)₂] + 3 H₂O.", "ωB97M-V": 21.7, "PBE0-D3(BJ)": 21.8, "r²SCAN-D4": 19.5, "CCSD(T)": 24.4}, {"member": "malonate, as C₃H₂O₄²⁻", "note": "[Sn(H₂O)₅]²⁺ + C₃H₂O₄²⁻ ⇌ [Sn(C₃H₂O₄)(H₂O)₂] + 3 H₂O.", "ωB97M-V": 6.9, "PBE0-D3(BJ)": 8.4, "r²SCAN-D4": 7.2, "CCSD(T)": 10.3}, {"member": "oxalate, as C₂O₄²⁻", "note": "[Sn(H₂O)₅]²⁺ + C₂O₄²⁻ ⇌ [Sn(C₂O₄)(H₂O)₂] + 3 H₂O.", "ωB97M-V": 8.4, "PBE0-D3(BJ)": 9.2, "r²SCAN-D4": 8.2, "CCSD(T)": 12.0}, {"member": "phosphate, as HPO₄²⁻", "note": "[Sn(H₂O)₅]²⁺ + HPO₄²⁻ ⇌ [Sn(HPO₄)(H₂O)₃] + 2 H₂O.", "ωB97M-V": 6.2, "PBE0-D3(BJ)": 8.7, "r²SCAN-D4": 6.8, "CCSD(T)": 8.2}, {"member": "sulfate, as SO₄²⁻", "note": "[Sn(H₂O)₅]²⁺ + SO₄²⁻ ⇌ [Sn(SO₄)(H₂O)₃] + 2 H₂O.", "ωB97M-V": 3.6, "PBE0-D3(BJ)": 6.0, "r²SCAN-D4": 4.3, "CCSD(T)": 5.9}], "agreement": {"margin": 0.5, "all methods": {"on_each_member's_sign": {"agree": 6, "disagree": 0}, "on_each_pair's_order": {"agree": 10, "disagree": 0, "too_close_to_tell": 5}}, "PBE0-D3(BJ) against ωB97M-V": {"on_each_member's_sign": {"agree": 6, "disagree": 0}, "on_each_pair's_order": {"agree": 10, "disagree": 0, "too_close_to_tell": 5}, "mean_difference": 1.43, "mean_absolute_difference_as_percent_of_the_mean_size": 15.9, "mean_absolute_difference_in_changes_between_members_as_percent_of_their_mean_size": 17.4}, "r²SCAN-D4 against ωB97M-V": {"on_each_member's_sign": {"agree": 6, "disagree": 0}, "on_each_pair's_order": {"agree": 12, "disagree": 0, "too_close_to_tell": 3}, "mean_difference": -0.317, "mean_absolute_difference_as_percent_of_the_mean_size": 9.4, "mean_absolute_difference_in_changes_between_members_as_percent_of_their_mean_size": 20.6}, "CCSD(T) against ωB97M-V": {"on_each_member's_sign": {"agree": 5, "disagree": 0}, "on_each_pair's_order": {"agree": 10, "disagree": 0}, "mean_difference": 2.8, "mean_absolute_difference_as_percent_of_the_mean_size": 29.9, "mean_absolute_difference_in_changes_between_members_as_percent_of_their_mean_size": 11.2}}}, {"quantity": "log₁₀ K of binding, with no outer waters", "methods_and_checks": ["Single points in def2-TZVPD and SMD water, with any CCSD(T) in a local approximation (DLPNO) and near its basis limit, on B3LYP-D4's structures and vibrations of the lowest forms that a learned potential proposed, at 25 °C. Each species' form was chosen by ωB97M-V, allowing for outer waters, and so needn't be its lowest without them, or in another method. Against 553 binding constants that were measured, or follow from measured constants, ωB97M-V's values with no outer waters were 9.3 powers of ten off on average (185% of their mean size), with a mean error of +9.3. The other methods' average misses were: PBE0-D3(BJ) 10.0, r²SCAN-D4 10.1, LC-ωPBE-D3(BJ) 10.4, CCSD(T) 9.1 (on 188). Between like-charged cases that differ only in the ion or the ligand, the 2741 changes were off by 121% of their measured mean size, and 93% of the 1754 of a power of ten or more had the right sign. Within one oxidation state, the 2708 changes were off by 120% of their measured mean size, and 93% of the 1736 of a power of ten or more had the right sign. The check of ωB97M-V, whose marks were 2 powers of ten, 50% and 85%, was missed."], "members": [{"member": "1-hydroxyethane-1,1-diphosphonate, as C₂H₆O₇P₂²⁻", "note": "[Sn(H₂O)₅]²⁺ + C₂H₆O₇P₂²⁻ ⇌ [Sn(C₂H₆O₇P₂)(H₂O)₃] + 2 H₂O.", "ωB97M-V": 19.4, "PBE0-D3(BJ)": 19.9, "r²SCAN-D4": 19.1, "LC-ωPBE-D3(BJ)": 20.9}, {"member": "catecholate, as C₆H₄O₂²⁻", "note": "[Sn(H₂O)₅]²⁺ + C₆H₄O₂²⁻ ⇌ [Sn(C₆H₄O₂)(H₂O)₂] + 3 H₂O.", "ωB97M-V": 39.9, "PBE0-D3(BJ)": 39.3, "r²SCAN-D4": 38.5, "LC-ωPBE-D3(BJ)": 41.9, "CCSD(T)": 42.6}, {"member": "malonate, as C₃H₂O₄²⁻", "note": "[Sn(H₂O)₅]²⁺ + C₃H₂O₄²⁻ ⇌ [Sn(C₃H₂O₄)(H₂O)₂] + 3 H₂O.", "ωB97M-V": 20.1, "PBE0-D3(BJ)": 20.3, "r²SCAN-D4": 20.0, "LC-ωPBE-D3(BJ)": 21.5, "CCSD(T)": 23.5}, {"member": "oxalate, as C₂O₄²⁻", "note": "[Sn(H₂O)₅]²⁺ + C₂O₄²⁻ ⇌ [Sn(C₂O₄)(H₂O)₂] + 3 H₂O.", "ωB97M-V": 21.3, "PBE0-D3(BJ)": 20.9, "r²SCAN-D4": 20.8, "LC-ωPBE-D3(BJ)": 22.5, "CCSD(T)": 24.8}, {"member": "phosphate, as HPO₄²⁻", "note": "[Sn(H₂O)₅]²⁺ + HPO₄²⁻ ⇌ [Sn(HPO₄)(H₂O)₃] + 2 H₂O.", "ωB97M-V": 20.6, "PBE0-D3(BJ)": 21.8, "r²SCAN-D4": 21.8, "LC-ωPBE-D3(BJ)": 22.0, "CCSD(T)": 22.7}, {"member": "sulfate, as SO₄²⁻", "note": "[Sn(H₂O)₅]²⁺ + SO₄²⁻ ⇌ [Sn(SO₄)(H₂O)₃] + 2 H₂O.", "ωB97M-V": 14.4, "PBE0-D3(BJ)": 15.6, "r²SCAN-D4": 15.6, "LC-ωPBE-D3(BJ)": 15.5, "CCSD(T)": 16.7}], "agreement": {"margin": 0.5, "all methods": {"on_each_member's_sign": {"agree": 6, "disagree": 0}, "on_each_pair's_order": {"agree": 12, "disagree": 2, "too_close_to_tell": 1}}, "PBE0-D3(BJ) against ωB97M-V": {"on_each_member's_sign": {"agree": 6, "disagree": 0}, "on_each_pair's_order": {"agree": 12, "disagree": 1, "too_close_to_tell": 2}, "mean_difference": 0.35, "mean_absolute_difference_as_percent_of_the_mean_size": 3.0, "mean_absolute_difference_in_changes_between_members_as_percent_of_their_mean_size": 10.5}, "r²SCAN-D4 against ωB97M-V": {"on_each_member's_sign": {"agree": 6, "disagree": 0}, "on_each_pair's_order": {"agree": 13, "disagree": 1, "too_close_to_tell": 1}, "mean_difference": 0.0167, "mean_absolute_difference_as_percent_of_the_mean_size": 3.5, "mean_absolute_difference_in_changes_between_members_as_percent_of_their_mean_size": 13.7}, "LC-ωPBE-D3(BJ) against ωB97M-V": {"on_each_member's_sign": {"agree": 6, "disagree": 0}, "on_each_pair's_order": {"agree": 13, "disagree": 0, "too_close_to_tell": 2}, "mean_difference": 1.43, "mean_absolute_difference_as_percent_of_the_mean_size": 6.3, "mean_absolute_difference_in_changes_between_members_as_percent_of_their_mean_size": 4.0}, "CCSD(T) against ωB97M-V": {"on_each_member's_sign": {"agree": 5, "disagree": 0}, "on_each_pair's_order": {"agree": 9, "disagree": 0, "too_close_to_tell": 1}, "mean_difference": 2.8, "mean_absolute_difference_as_percent_of_the_mean_size": 12.0, "mean_absolute_difference_in_changes_between_members_as_percent_of_their_mean_size": 7.5}}}, {"quantity": "the product's shortest bond from the centre to that ligand, in Å", "methods_and_checks": ["B3LYP-D4 in C-PCM water, with no outer waters. Each species' form was chosen by ωB97M-V, allowing for outer waters, and so needn't be its lowest without them, or in another method."], "members": [{"member": "1-hydroxyethane-1,1-diphosphonate, as C₂H₆O₇P₂²⁻", "note": "In [Sn(C₂H₆O₇P₂)(H₂O)₃].", "B3LYP-D4": 2.191}, {"member": "catecholate, as C₆H₄O₂²⁻", "note": "In [Sn(C₆H₄O₂)(H₂O)₂].", "B3LYP-D4": 2.125}, {"member": "malonate, as C₃H₂O₄²⁻", "note": "In [Sn(C₃H₂O₄)(H₂O)₂].", "B3LYP-D4": 2.159}, {"member": "oxalate, as C₂O₄²⁻", "note": "In [Sn(C₂O₄)(H₂O)₂].", "B3LYP-D4": 2.194}, {"member": "phosphate, as HPO₄²⁻", "note": "In [Sn(HPO₄)(H₂O)₃].", "B3LYP-D4": 2.127}, {"member": "sulfate, as SO₄²⁻", "note": "In [Sn(SO₄)(H₂O)₃].", "B3LYP-D4": 2.179}]}]}